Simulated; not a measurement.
{"formula": "SrSnS3", "space_group": "Pnma", "property": "dielectric response", "method": {"name": "r²SCAN perturbation theory, at 0 K", "program": "dft", "known_error": "In our tests against measurements, in r²SCAN, electronic permittivities of main-group and closed-shell compounds were typically 4% too high (65 crystals), and static ones under 20 were 4% off (85, mostly measured at room temperature)."}, "notes": ["In our tests on crystals that have gaps under 1.5 eV and no Pb or Bi, the electronic permittivity was up to 40% off.", "The indices and the reflectance, at normal incidence, hold well below the gap and above the vibrations, and the polarisability is by Clausius and Mossotti's relation. A single permittivity is a mean over directions, and the single index and the reflectance follow from the mean electronic permittivity. The principal indices are listed lowest first, and the birefringence is their spread.", "Tensors have x along a and y in the plane of a and b, and a Born tensor is that of the atom at its site's listed position, with a row for each direction of the field. An element's sites are numbered in the structure's order.", "The listed frequencies are harmonic, at Γ and transverse, with each degenerate set given once. Stability away from Γ wasn't calculated.", "The values leave out spin–orbit coupling.", "The remaining notes are on the crystal's structure and ground state.", "The gap in r²SCAN is typically 20 to 30% too narrow, by our tests."], "caution": "Some of these results are doubtful; see the notes after them.", "structure": {"cell": {"a": 8.336, "b": 3.888, "c": 14.179}, "sites": [["Sr", "4c", 0.0754, 0.25, 0.1769], ["Sn", "4c", 0.3278, 0.25, 0.9422], ["S", "4c", 0.2039, 0.25, 0.785], ["S", "4c", 0.3472, 0.25, 0.5047], ["S", "4c", 0.4737, 0.25, 0.1043]], "relaxed_in": "r²SCAN", "starting_structure": "a calculated one from the Materials Project"}, "values": {"static_permittivity": 17.0, "electronic_permittivity": 7.06, "ionic_permittivity": 9.91, "refractive_index": 2.66, "principal_refractive_indices": [2.505, 2.719, 2.744], "birefringence": 0.239, "reflectance_below_the_gap": 0.205, "electronic_polarisability_Å3_per_formula_unit": 18.4, "static_permittivity_tensor": [[17.4, 0, 0], [0, 20.0, 0], [0, 0, 13.6]], "electronic_permittivity_tensor": [[7.39, 0, 0], [0, 7.53, 0], [0, 0, 6.28]], "born_charges_e": [{"site": "Sr", "mean": 2.68, "tensor": [[2.81, 0, -0.23], [0, 2.25, 0], [0.35, 0, 2.99]]}, {"site": "Sn", "mean": 4.28, "tensor": [[4.03, 0, 0.31], [0, 5.39, 0], [0.47, 0, 3.43]]}, {"site": "S1", "mean": -2.15, "tensor": [[-2.29, 0, 0.02], [0, -1.9, 0], [-0.09, 0, -2.24]]}, {"site": "S2", "mean": -2.37, "tensor": [[-1.97, 0, -0.5], [0, -3.09, 0], [-0.26, 0, -2.06]]}, {"site": "S3", "mean": -2.45, "tensor": [[-2.58, 0, -0.44], [0, -2.65, 0], [-0.3, 0, -2.12]]}], "infrared_active_frequencies_cm-1": [52, 76, 84, 87, 95, 100, 126, 173, 174, 175, 188, 208, 208, 208, 241, 257, 269, 270, 290, 303, 320, 334], "permittivity_that_each_adds": [0.0, 0.06, 0.43, 0.71, 0.0, 0.66, 0.4, 0.52, 3.43, 0.5, 0.04, 0.63, 1.34, 0.07, 0.13, 0.0, 0.2, 0.62, 0.06, 0.01, 0.09, 0.0], "other_optical_frequencies_cm-1": [51, 59, 63, 67, 77, 79, 79, 94, 95, 100, 110, 113, 137, 147, 162, 166, 169, 170, 181, 185, 206, 207, 209, 216, 230, 248, 259, 265, 265, 286, 293, 300, 302, 325, 339], "highest_polar_longitudinal_frequency_cm-1": 343}, "ground_state": {"method": "r²SCAN", "program": "dft", "energy_above_hull_meV_per_atom": 4, "magnetic_order": "none"}, "notes_on_the_results": {"notes": ["The k-mesh may be coarse for the vibrations. It wasn't refined further, since a small error in their forces would change the static permittivity by under 4%.", "The least direct gap is only 1.41 eV in r²SCAN, whose gaps are usually too narrow, so the electronic permittivity and the figures that grow with it may be too large. In our tests r²SCAN's ε∞ was 7% above measurement in GaAs, but 29% in Cu₂O, whose band edge has d states.", "Of the 9.91 that the ions add to the mean permittivity, 3.43 comes from the vibration at 174 cm⁻¹ (kinetic energy 71% S, 16% Sn and 13% Sr) and 1.34 from that at 208 cm⁻¹ (68% S and 26% Sn). The lowest vibration that adds 0.1 or more is at 84 cm⁻¹ (46% Sn, 27% S and 27% Sr), and adds 0.43. The polar vibrations' mean frequency, weighted by what each adds and taken over inverse squares, is 147 cm⁻¹.", "The lowest optical vibration's kinetic energy is 72% Sn and 25% S, and the highest one's 82% S and 17% Sn.", "The structure's symmetry forbids piezoelectricity."]}, "run_times": {"this_property": ["r²SCAN DFPT Γ-point phonons, permittivity and Born charges with their ground state (20 atoms, 60 k-points, further k-points of its own for the field's response): 1.7 min on 16 vCPUs (AMD EPYC)."]}}